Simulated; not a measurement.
{"formula": "TaSb3O8", "space_group": "P1", "property": "refractive index and optical absorption", "method": {"name": "r²SCAN by independent particles, moved to HSE06's gap, without excitons, local fields, phonons or spin–orbit coupling", "program": "dft", "known_error": "In our tests on 54 crystals with direct gaps over 1.2 eV, it missed the refractive index measured below the gap by 3% on average, while Abbe numbers were about a quarter too high, and absorption near the edge was often only half the measured."}, "notes": ["If p, d or f levels of Sb form a band edge, spin–orbit coupling mixes them, which can brighten a weak or forbidden transition, though not one that parity forbids, and can shrink the spread between polarisations.", "The onsets share the error of HSE06's gap. In our tests on 25 oxides of early transition metals to which it gave 2 to 4 eV, HSE06 missed the measured gap, mostly an edge of absorption, by 0.4 eV on average, and was usually too wide.", "Coordinates of k are in the reciprocal axes of the conventional cell.", "The remaining notes are on the crystal's structure and ground state.", "The gap in r²SCAN is typically 20 to 30% too narrow, by our tests."], "values": {"refractive_index_at_long_wavelengths": 2.19, "electronic_permittivity": 4.81, "refractive_index_at_589_nm": 2.27, "refractive_index_at_589_nm_by_polarisation": {"along a": 2.2, "at 3° from c": 2.28, "nearly perpendicular to the ac plane": 2.32}, "birefringence_at_long_wavelengths": 0.107, "birefringence_at_589_nm": 0.124, "abbe_number": 21, "onset_of_direct_absorption_at_1_per_μm_eV": 3.92, "onset_above_band_gap_eV": 0.65, "onset_of_direct_absorption_at_10_per_μm_eV": 4.33, "direct_absorption_at_589_nm_per_μm": 0, "efficiency_of_an_ideal_solar_cell_0.5_μm_thick_by_direct_absorption_percent": 0.6}, "structure": {"cell": {"a": 4.895, "b": 5.504, "c": 23.723, "alpha": 89.99, "beta": 90, "gamma": 90.07}, "sites": [["Ta", "1a", 0, 0, 0], ["Ta", "1a", -0.0015, 0.2592, 0.75], ["Ta", "1a", 0.0022, 0.2639, 0.2501], ["Ta", "1a", 0.508, 0.7591, 0.7502], ["Sb", "1a", 0.0024, 0.0033, 0.5001], ["Sb", "1a", 0.0441, 0.608, 0.3758], ["Sb", "1a", 0.0504, 0.6097, 0.8756], ["Sb", "1a", 0.4554, 0.1095, 0.8755], ["Sb", "1a", 0.4578, 0.1121, 0.3759], ["Sb", "1a", 0.4975, 0.5001, 0.0014], ["Sb", "1a", 0.5018, 0.5033, 0.5003], ["Sb", "1a", 0.5045, 0.7639, 0.2517], ["Sb", "1a", 0.5463, 0.1541, 0.6253], ["Sb", "1a", 0.5462, 0.1522, 0.1258], ["Sb", "1a", 0.9552, 0.6551, 0.1261], ["Sb", "1a", 0.9588, 0.6551, 0.6251], ["O", "1a", 0.1612, 0.9543, 0.4236], ["O", "1a", 0.164, 0.9526, 0.9242], ["O", "1a", 0.1703, 0.2863, 0.8295], ["O", "1a", 0.1684, 0.2859, 0.3299], ["O", "1a", 0.2055, 0.7149, 0.5292], ["O", "1a", 0.2113, 0.7143, 0.029], ["O", "1a", 0.2185, 0.9922, 0.2271], ["O", "1a", 0.2251, 0.0032, 0.7259], ["O", "1a", 0.2808, 0.5032, 0.7259], ["O", "1a", 0.2851, 0.4937, 0.2255], ["O", "1a", 0.2934, 0.213, 0.0278], ["O", "1a", 0.2984, 0.2148, 0.5292], ["O", "1a", 0.3348, 0.7864, 0.8291], ["O", "1a", 0.3351, 0.7849, 0.3304], ["O", "1a", 0.3422, 0.4539, 0.4239], ["O", "1a", 0.3414, 0.4514, 0.9237], ["O", "1a", 0.6631, 0.8127, 0.1742], ["O", "1a", 0.6636, 0.4827, 0.5795], ["O", "1a", 0.6652, 0.4799, 0.0802], ["O", "1a", 0.6706, 0.8157, 0.6737], ["O", "1a", 0.7099, 0.05, 0.2781], ["O", "1a", 0.7092, 0.7834, 0.4735], ["O", "1a", 0.7105, 0.0591, 0.778], ["O", "1a", 0.7157, 0.7715, 0.9755], ["O", "1a", 0.7848, 0.2726, 0.9772], ["O", "1a", 0.7946, 0.2834, 0.4736], ["O", "1a", 0.7895, 0.5488, 0.2793], ["O", "1a", 0.7954, 0.5588, 0.7779], ["O", "1a", 0.8358, 0.9791, 0.0801], ["O", "1a", 0.8348, 0.3153, 0.6738], ["O", "1a", 0.8408, 0.9826, 0.5794], ["O", "1a", 0.837, 0.3114, 0.1743]], "relaxed_in": "r²SCAN", "starting_structure": "a calculated one from the Materials Project"}, "ground_state": {"method": "r²SCAN", "program": "dft", "energy_above_hull_meV_per_atom": 1, "magnetic_order": "none"}, "notes_on_the_results": {"notes": ["Every transition is moved up by 0.67 eV, which makes the least direct gap 3.27 eV, as in HSE06. That is also its band gap.", "The transition across r²SCAN's least direct gap, at the zone-boundary point k = (0, 0, 0.5), is weak: its Kane energy 2|p|²/m is 0.04 eV, as a mean over polarisations. The first transition at that point whose mean Kane energy is 1 eV or more lies 1.33 eV higher.", "Direct absorption that is under 1 per μm, but can still matter in a thick piece, begins at the least direct gap of 3.27 eV.", "Some polarisation reaches 1 per μm at 3.79 eV, and at 4.05 eV all of them do, a spread of 0.25 eV. The first polarisation lies at 20° from c and the last at 12° from a, 89° apart.", "Up to 10 eV, the mean ε₂, smoothed by 0.1 eV, has a peak of 6.6 at 6.7 eV."]}, "run_times": {"this_property": ["HSE06 single point with band energies (48 atoms, 18 k-points, bands at 6 k-points): 2.3 min on 32 vCPUs (Intel Xeon).", "r²SCAN single point with independent-particle optics (48 atoms, 30 k-points, 371 bands, k·p interpolation between the k-points): 2.3 min on 16 vCPUs (Intel Xeon).", "r²SCAN single point with independent-particle optics (48 atoms, 30 k-points, 1 k-point for the optics, 94 empty bands): 2.7 min on 16 vCPUs (Intel Xeon).", "Together these used 2.6 vCPU-hours."]}}